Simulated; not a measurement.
{"formula": "CeO2", "space_group": "Fm-3m", "property": "Seebeck coefficient against doping and temperature", "of": {"carriers": "holes"}, "method": {"name": "Boltzmann equation at a constant relaxation time, on r²SCAN's bands with spin–orbit coupling", "program": "The DFT code and BoltzTraP2 26.3.1", "known_error": "In our only tests with gaps over 1 eV in r²SCAN, on three oxides and TiCoSb, whose gaps reach 2.2 eV, it fell short of all 14 measured coefficients, typically by a third."}, "notes": ["BoltzTraP2 interpolated the bands from 172 k-points that symmetry leaves distinct, and misses further points near the edges by about 1 meV.", "Each mass is that of one parabolic band with as many holes and the same conductivity or Seebeck coefficient.", "While one sign of carrier conducts, the coefficient depends on how the relaxation time changes with energy, and not on its length. The second set of values has scattering in proportion to the density of states, which in doped crystals missed measurements by more, nearly always falling short, and sometimes had the wrong sign.", "Doping only moves the Fermi level in the static crystal's bands, which is crude at 10²¹ per cm³. Phonon drag and polarons are left out, and whether the crystal can be so doped or so heated isn't calculated.", "The remaining notes are on the crystal's structure and ground state.", "The gap in r²SCAN is typically 20 to 30% too narrow, by our tests."], "caution": "Some of these results are doubtful; see the notes after them.", "values": {"net_doping_per_cm3": [1e+18, 1e+19, 1e+20, 1e+21], "seebeck_coefficient_microvolt_per_K": {"300 K": [762, 564, 367, 180], "600 K": [854, 655, 457, 263], "900 K": [900, 702, 504, 307]}, "seebeck_coefficient_with_scattering_by_density_of_states_microvolt_per_K": {"300 K": [706, 508, 312, 132], "600 K": [795, 597, 399, 207], "900 K": [851, 653, 455, 260]}, "conductivity_over_relaxation_time_1e18_per_ohm_m_s": {"300 K": [0.019, 0.19, 1.9, 18], "600 K": [0.017, 0.17, 1.7, 16], "900 K": [0.014, 0.14, 1.4, 14]}, "fermi_level_below_the_valence_band_top_eV": {"300 K": [-0.16, -0.1, -0.04, 0.03], "600 K": [-0.39, -0.27, -0.15, -0.02], "900 K": [-0.63, -0.46, -0.28, -0.09]}, "conductivity_mass_in_electron_masses": {"300 K": [1.5, 1.5, 1.5, 1.5], "600 K": [1.7, 1.7, 1.7, 1.7], "900 K": [1.9, 1.9, 1.9, 2.0]}, "seebeck_mass_in_electron_masses": {"300 K": [8.0, 8.0, 8.0, 8.1], "600 K": [8.1, 8.1, 8.1, 8.2], "900 K": [7.8, 7.8, 7.8, 7.7]}, "highest_power_factor_over_relaxation_time_1e10_W_per_m_K2_s": {"300 K": 60, "600 K": 110, "900 K": 130}, "doping_at_that_power_factor_per_cm3": {"300 K": 1e+21, "600 K": 1e+21, "900 K": 1e+21}, "seebeck_coefficient_at_that_power_factor_microvolt_per_K": {"300 K": 180, "600 K": 263, "900 K": 307}, "gap_of_these_bands_eV": 2.12}, "structure": {"cell": {"a": 5.438}, "sites": [["Ce", "4a", 0, 0, 0], ["O", "8c", 0.25, 0.25, 0.25]], "relaxed_in": "r²SCAN", "starting_structure": "a measured one from the Crystallography Open Database"}, "ground_state": {"method": "r²SCAN", "program": "dft", "energy_above_hull_meV_per_atom": 0, "magnetic_order": "none"}, "notes_on_the_results": {"notes": ["The bands have a gap of 2.12 eV, against a gap of 2.20 eV without spin–orbit coupling. r²SCAN puts empty f bands too low and filled ones too high, so these results would be unreliable if the narrow f bands of Ce lay near a band edge, which this calculation doesn't tell.", "Within 0.3 eV of their top, the valence bands have maxima at a point near k = (0.53, 0.53, 0) (12 valleys). Here k is in the reciprocal axes of the conventional cell. Valleys with a barrier of under 15 meV between them count as one.", "The highest power factor is sought among the dopings of 10¹⁷ to 10²¹ per cm³ that give the coefficient the carriers' own sign, and leave the Fermi level within 0.5 eV of the gap. At 300, 600 and 900 K it is still rising at one of those limits."]}, "run_times": {"this_property": ["r²SCAN+SOC single point with band energies, 2 runs (3 atoms, 6×6×6 k-mesh): 11 s (bands at 45 k-points) and 24 s (bands at 167 k-points) on 4 vCPUs (AMD EPYC).", "BoltzTraP2, band interpolation and Boltzmann transport (3 atoms, 11 bands, 172 irreducible k-points): 21 s on 4 vCPUs (AMD EPYC).", "BoltzTraP2, band interpolation and search for valleys (3 atoms, 11 bands, 172 irreducible k-points): 4 s on 4 vCPUs (AMD EPYC).", "Together these used 4.0 vCPU-minutes."]}}